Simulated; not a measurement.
{"material": "YNiSi", "space_group": "Pnma (62)", "method": "Plane-wave PAW DFT in our DFT code, on a perfect, fully ordered crystal, which may really be disordered, or stable only at another pressure or temperature. The main method, r²SCAN, relaxed it at 0 K within its space group, and searched its primitive cell for a lower electronic or magnetic state. Its Fermi surface is in r²SCAN, PBEsol, LAK (the meta-GGA of Lebeda, Aschebrock and Kümmel), HSE06 and r²SCAN with spin–orbit coupling, all from that structure and any moments, with no further search. Spin–orbit coupling is left out unless it's named. The interpolated bands were cut into sheets at a row of energies, for a thermal mean at 295 K, and Chambers's formula was summed over the electrons' semiclassical orbits on them, without magnetic breakdown. Except in any section on phonons, the scattering isn't calculated. Every state is assumed to have either the same mean free path λ or the same relaxation time, whose size then cancels from the weak-field Hall coefficient. In r²SCAN, PBEsol, LAK, HSE06 and r²SCAN with spin–orbit coupling the sheets are the program's coarser ones, since the run with the usual ones failed. The Hall tensors for assumed scattering in r²SCAN, PBEsol, LAK, HSE06 and r²SCAN with spin–orbit coupling, at 295 K, and any bands' parts of them, come instead from further runs, in which our own code summed the weak-field limit of Chambers's formula over the sheets' triangles, with no orbits. Those sheets were cut at the usual accuracy, though in PBEsol, LAK and HSE06 without the program's optional refinement.", "definitions": "The Hall tensor R is that of E = (R B) × J, and is negative for electrons. Its mean is a third of its trace. The Hall density is 1/|eR|, from that mean, and counts the carriers only for a single round pocket. ρλ is the resistivity times an equal path, and its mean is that of the mean conductivity. The Hall mobility is the size of the mean R over the mean resistivity, so in an anisotropic metal it mixes directions. It's left out where the anisotropy is extreme, or puts it above the mobility for every choice of axes. The ballistic conductance is per area of the named plane. x lies along a, y in the plane of a and b, and z at right angles to both.", "tests": "Our tests, as shares of a Hall tensor's largest component (or of 0.5e-10 m³/C, if that is more), for assumed scattering: in the main method, finer meshes and sheets moved about 4,000 metals' tensors at 0 K by a median 0.3%, about one in 100 by over 10%, and the worst by 56%. Our own sum over the triangles stands in for the orbits where the usual sheets failed, where ρλ differs over tenfold between directions, or where the tensors at 0 and 295 K lie very far apart. In PBEsol, VASP with BoltzTraP2 repeated 131 cells of up to 8 atoms within a median 2.5% for equal paths and 5% for equal times, though a tenth were over about 20% off, and the worst 73%. The finer settings moved the mean transverse magnetoresistance at 100 T nm by a median 0.3% of itself and up to 20%, where it's over 0.001%. HSE06's k-mesh is twice as coarse as the others', and neither it nor the phonons' meshes were tested.", "lab_check": "Our Hall coefficients missed their lab check, which was fixed beforehand for equal paths. In 15 nonmagnetic compounds at room temperature, two of them silicides and none an aluminide, the main method's differed from the measured ones by a median 59%, with one sign wrong, and 5 of 14 elements' signs were wrong too. For equal times the compounds' differed by 57%, with no sign wrong. With the phonons' own scattering they differed by 39%, with no sign wrong, in the 14 that gave a value. Most of the measurements are of films or were read off figures, and three doubtful ones were left out. Other studies of three of our worst misses, which we looked for only afterwards, differ from those used by up to tenfold and lie nearer to ours, so these figures may overstate our errors up to twofold.", "series": ["Crystals in Pnma with 4 Ni, 4 Si and 4 X in the primitive cell: Hall coefficients", "Crystals in Pnma with 4 Si, 4 Y and 4 X in the primitive cell: Hall coefficients", "Crystals in Pnma with 4 Ni, 4 Y and 4 X in the primitive cell: Hall coefficients"], "doubts": ["Some of these results are doubtful; see the notes after them."], "with_the_phonons'_scattering": "Its phonons weren't calculated, so its stability is unchecked too.", "Hall_coefficient_at_295_K_for_assumed_scattering_1e-10_m3_C": {"r²SCAN": {"equal_mean_free_paths": {"field along a": 4.58, "field along b": -1.59, "field along c": 3.02, "mean": 2.0}, "equal_relaxation_times": {"field along a": 5.53, "field along b": -1.07, "field along c": 3.06, "mean": 2.51}}, "PBEsol": {"equal_mean_free_paths": {"field along a": 4.53, "field along b": -1.27, "field along c": 2.81, "mean": 2.02}, "equal_relaxation_times": {"field along a": 5.35, "field along b": -0.746, "field along c": 2.78, "mean": 2.46}}, "LAK": {"equal_mean_free_paths": {"field along a": 4.69, "field along b": -1.6, "field along c": 3.04, "mean": 2.04}, "equal_relaxation_times": {"field along a": 5.46, "field along b": -0.834, "field along c": 3.04, "mean": 2.55}}, "HSE06": {"equal_mean_free_paths": {"field along a": 4.57, "field along b": -1.29, "field along c": 3.09, "mean": 2.12}, "equal_relaxation_times": {"field along a": 5.65, "field along b": -0.933, "field along c": 3.32, "mean": 2.68}}, "r²SCAN with spin–orbit coupling": {"equal_mean_free_paths": {"field along a": 4.63, "field along b": -1.76, "field along c": 3.02, "mean": 1.97}, "equal_relaxation_times": {"field along a": 5.53, "field along b": -0.947, "field along c": 3.17, "mean": 2.58}}}, "its_mean_for_equal_paths": {"sign": "All 5 methods with a value have it positive, though they share that assumption.", "range_across_methods_1e-10_m3_C": 0.15, "as_percent_of_their_mean_size": 7.4}, "from_that_mean": {"r²SCAN": {"sign": "as of holes", "Hall_density_1e22_per_cm3": 3.12, "Hall_density_per_atom": 0.529, "Hall_mobility_for_each_nm_of_path_cm2_V_s": 1.26}, "PBEsol": {"sign": "as of holes", "Hall_density_1e22_per_cm3": 3.09, "Hall_density_per_atom": 0.524, "Hall_mobility_for_each_nm_of_path_cm2_V_s": 1.28}, "LAK": {"sign": "as of holes", "Hall_density_1e22_per_cm3": 3.06, "Hall_density_per_atom": 0.518, "Hall_mobility_for_each_nm_of_path_cm2_V_s": 1.29}, "HSE06": {"sign": "as of holes", "Hall_density_1e22_per_cm3": 2.94, "Hall_density_per_atom": 0.499, "Hall_mobility_for_each_nm_of_path_cm2_V_s": 1.36}, "r²SCAN with spin–orbit coupling": {"sign": "as of holes", "Hall_density_1e22_per_cm3": 3.17, "Hall_density_per_atom": 0.539, "Hall_mobility_for_each_nm_of_path_cm2_V_s": 1.23}}, "by_band_in_r²SCAN_for_equal_paths": {"about": "The bands near the Fermi level, upwards in energy, but for those with next to no part. Two that a screw axis sticks together on a face of the zone count as one.", "bands": [{"percent_of_the_conductivity": 12.2, "part_of_the_mean_Hall_coefficient_1e-10_m3_C": 1.81}, {"percent_of_the_conductivity": 47.1, "part_of_the_mean_Hall_coefficient_1e-10_m3_C": 0.403}, {"percent_of_the_conductivity": 40.7, "part_of_the_mean_Hall_coefficient_1e-10_m3_C": -0.213}]}, "magnetoresistance": {"about": "The rise of the resistivity in a field, in % and to no finer than 0.001, for equal paths. It depends only on the field times the path. A mean is over fields and currents along x, y and z. These values have no lab check.", "transverse_mean": {"r²SCAN": {"100 T nm": 2.3, "1000 T nm": 49.0}, "PBEsol": {"100 T nm": 2.4, "1000 T nm": 51.0}, "LAK": {"100 T nm": 2.2, "1000 T nm": 48.0}, "HSE06": {"100 T nm": 2.2, "1000 T nm": 46.0}, "r²SCAN with spin–orbit coupling": {"100 T nm": 3.1, "1000 T nm": 70.0}}, "longitudinal_mean": {"r²SCAN": {"100 T nm": 1.3, "1000 T nm": 23.0}, "PBEsol": {"100 T nm": 1.3, "1000 T nm": 24.0}, "LAK": {"100 T nm": 1.3, "1000 T nm": 23.0}, "HSE06": {"100 T nm": 1.3, "1000 T nm": 23.0}, "r²SCAN with spin–orbit coupling": {"100 T nm": 1.2, "1000 T nm": 19.0}}, "in_r²SCAN_at_100_T_nm": {"field along x": {"current along x": 1.8, "current along y": 0.36, "current along z": 4.0}, "field along y": {"current along x": 2.2, "current along y": 0.19, "current along z": 2.3}, "field along z": {"current along x": 4.4, "current along y": 0.47, "current along z": 1.8}}}, "Fermi_surface": {"r²SCAN": {"rho_lambda_1e-16_ohm_m2": {"along a": 23.7, "along b": 9.91, "along c": 21.7, "mean": 15.9}, "mean_speed_1e5_m_s": 3.92, "ballistic_conductance_1e15_S_m2": {"(001)": 0.377, "(100)": 0.374, "(010)": 0.631, "(110)": 0.571, "(101)": 0.378, "(011)": 0.591, "(111)": 0.547}}, "PBEsol": {"rho_lambda_1e-16_ohm_m2": {"along a": 22.6, "along b": 9.97, "along c": 21.8, "mean": 15.7}, "mean_speed_1e5_m_s": 3.62, "ballistic_conductance_1e15_S_m2": {"(001)": 0.378, "(100)": 0.387, "(010)": 0.631, "(110)": 0.572, "(101)": 0.386, "(011)": 0.591, "(111)": 0.549}}, "LAK": {"rho_lambda_1e-16_ohm_m2": {"along a": 23.4, "along b": 9.93, "along c": 21.8, "mean": 15.9}, "mean_speed_1e5_m_s": 4.0, "ballistic_conductance_1e15_S_m2": {"(001)": 0.375, "(100)": 0.378, "(010)": 0.632, "(110)": 0.571, "(101)": 0.38, "(011)": 0.591, "(111)": 0.546}}, "HSE06": {"rho_lambda_1e-16_ohm_m2": {"along a": 21.2, "along b": 10.1, "along c": 21.3, "mean": 15.6}, "mean_speed_1e5_m_s": 5.18, "ballistic_conductance_1e15_S_m2": {"(001)": 0.385, "(100)": 0.404, "(010)": 0.626, "(110)": 0.574, "(101)": 0.396, "(011)": 0.589, "(111)": 0.55}}, "r²SCAN with spin–orbit coupling": {"rho_lambda_1e-16_ohm_m2": {"along a": 24.7, "along b": 9.86, "along c": 22.1, "mean": 16.0}, "mean_speed_1e5_m_s": 3.87, "ballistic_conductance_1e15_S_m2": {"(001)": 0.37, "(100)": 0.362, "(010)": 0.631, "(110)": 0.569, "(101)": 0.37, "(011)": 0.589, "(111)": 0.544}}}, "at_0_K": {"Hall_coefficient_1e-10_m3_C": {"r²SCAN": {"equal_mean_free_paths": {"field along a": 4.88, "field along b": -2.17, "field along c": 3.1, "mean": 1.94}, "equal_relaxation_times": {"field along a": 5.72, "field along b": -2.06, "field along c": 3.16, "mean": 2.27}}}, "largest_change_of_a_component_with_finer_meshes_and_sheets_in_r²SCAN": {"equal_mean_free_paths": {"1e-10_m3_C": 0.01, "percent_of_the_largest_component": 0.2}, "equal_relaxation_times": {"1e-10_m3_C": 0.005, "percent_of_the_largest_component": 0.1}}}, "copper_calculated_likewise": {"Hall_coefficient_at_295_K_1e-10_m3_C": {"with_the_phonons'_scattering": {"r²SCAN": -0.399, "PBEsol": -0.389, "RPBE": -0.477}, "equal_mean_free_paths": {"r²SCAN": -0.357, "PBEsol": -0.358, "LAK": -0.35, "HSE06": -0.375}, "equal_relaxation_times": {"r²SCAN": -0.452, "PBEsol": -0.453, "LAK": -0.444, "HSE06": -0.472}}, "transverse_magnetoresistance_at_100_T_nm_percent": {"r²SCAN": 0.027, "PBEsol": 0.027, "LAK": 0.027, "HSE06": 0.028}}, "structure_in_r²SCAN": {"conventional_cell": {"lengths_A": [6.8754, 4.1431, 7.1456], "angles_deg": [90.0, 90.0, 90.0]}, "primitive_vectors_A": [[6.8754, 0.0, 0.0], [0.0, 4.1431, 0.0], [0.0, 0.0, 7.1456]], "fractional_sites": [["Y", 0.0089, 0.25, 0.2025], ["Y", 0.4911, 0.75, 0.7025], ["Y", 0.9911, 0.75, 0.7975], ["Y", 0.5089, 0.25, 0.2975], ["Ni", 0.3144, 0.25, 0.919], ["Ni", 0.1856, 0.75, 0.419], ["Ni", 0.6856, 0.75, 0.081], ["Ni", 0.8144, 0.25, 0.581], ["Si", 0.1921, 0.25, 0.5881], ["Si", 0.3079, 0.75, 0.0881], ["Si", 0.8079, 0.75, 0.4119], ["Si", 0.6921, 0.25, 0.9119]]}, "notes_on_the_results": {"doubts": ["In HSE06 the program warned of a possible lower state, with a gap or unpaired spins, though true metals can get that warning too. None was searched for.", "In r²SCAN its ρλ differs 2.4-fold between directions, so a polycrystal's Hall coefficient can lie far from this mean."]}, "run_times": ["r²SCAN relaxation of the crystal, with a search for lower electronic states, in our DFT code (12 atoms): 264 s on 32 vCPUs (Intel Xeon).", "r²SCAN Fermi sheets at 295 K, with their orbits in a magnetic field, in our DFT code, in which at least one calculation stopped for want of memory: 138 s on 16 vCPUs (Intel Xeon).", "r²SCAN Fermi sheets at 295 K, with their orbits in a magnetic field, in our DFT code (12 atoms): 95 s on 16 vCPUs (AMD EPYC 9755).", "r²SCAN Fermi sheets at 0 K, with their orbits in a magnetic field, in our DFT code, 2 runs (12 atoms): 34 to 121 s each on 16 vCPUs (AMD EPYC, Intel Xeon).", "PBEsol Fermi sheets at 295 K, with their orbits in a magnetic field, in our DFT code, in which at least one calculation stopped for want of memory: 103 s on 16 vCPUs (AMD EPYC).", "PBEsol Fermi sheets at 295 K, with their orbits in a magnetic field, in our DFT code (12 atoms): 36 s on 16 vCPUs (AMD EPYC 9R45).", "LAK Fermi sheets at 295 K, with their orbits in a magnetic field, in our DFT code, in which at least one calculation stopped for want of memory: 79 s on 16 vCPUs (AMD EPYC).", "LAK Fermi sheets at 295 K, with their orbits in a magnetic field, in our DFT code (12 atoms): 45 s on 16 vCPUs (AMD EPYC).", "HSE06 Fermi sheets at 295 K, with their orbits in a magnetic field, in our DFT code, in which at least one calculation stopped for want of memory: 231 s on 16 vCPUs (AMD EPYC 9755).", "HSE06 Fermi sheets at 295 K, with their orbits in a magnetic field, in our DFT code (12 atoms): 76 s on 16 vCPUs (Intel Xeon).", "r²SCAN with spin–orbit coupling Fermi sheets at 295 K, with their orbits in a magnetic field, in our DFT code, in which at least one calculation stopped for want of memory: 332 s on 16 vCPUs (AMD EPYC 9R45).", "r²SCAN with spin–orbit coupling Fermi sheets at 295 K, with their orbits in a magnetic field, in our DFT code (12 atoms): 145 s on 16 vCPUs (Intel Xeon).", "r²SCAN Fermi sheets at 295 K, for the sum over their triangles, in our DFT code (12 atoms): 258 s on 16 vCPUs (Intel Xeon).", "PBEsol Fermi sheets at 295 K, for the sum over their triangles, in our DFT code (12 atoms): 101 s on 16 vCPUs (AMD EPYC).", "LAK Fermi sheets at 295 K, for the sum over their triangles, in our DFT code (12 atoms): 73 s on 16 vCPUs (Intel Xeon).", "HSE06 Fermi sheets at 295 K, for the sum over their triangles, in our DFT code (12 atoms): 82 s on 16 vCPUs (AMD EPYC).", "r²SCAN with spin–orbit coupling Fermi sheets at 295 K, for the sum over their triangles, in our DFT code, 2 runs (12 atoms): 97 to 1,607 s each on 16 vCPUs (AMD EPYC, Intel Xeon)."]}